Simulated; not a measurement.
{"formula": "Y2CoCuAl4", "space_group": "Amm2", "property": "optical response and colour of a metal", "method": {"name": "r²SCAN", "program": "dft", "known_error": "In our tests on 21 metals, its reflectance near 633 nm missed the measured one by 4 percentage points in the median, but by 19 to 28 in copper, TiN and AuAl₂, and in an earlier test by 38 in VN."}, "notes": ["The spectrum is that of independent particles, without local fields or spin–orbit coupling. The free electrons' damping isn't calculated, but taken as 0.1 eV. The transitions between bands are smeared by 0.1 eV, and their lifetimes, which would smooth peaks and dips, are left out.", "A reflectance is a flat surface's at normal incidence, and the colour is that of its mirror reflection in daylight. They and ε are means over polarisations. The film is free-standing and has that mean ε, and the sunlight is AM1.5G. The sphere is far smaller than the wavelength, and a value for a range is a mean over photon energy.", "The lowest plasmon is taken as the first energy at which ε₁ rises through zero with an ε₂ under 2, or under 5 if that zero is sharp. The strongest peak of energy loss can lie far higher. Over 8 eV ε₁ often grazes zero, so the plasmon can be many eV wide, and another zero could have counted. Its energy hasn't been tested against measurement.", "The remaining notes are on the crystal's structure and ground state.", "r²SCAN puts the magnetic metals Cr, Fe and Co too low in energy beside many of their compounds, so one that has been made can seem unstable, most of all where that element is among its competing phases."], "values": {"unscreened_plasma_energy_of_free_electrons_eV": 3.57, "least_unscreened_plasma_energy_over_polarisations_eV": 2.49, "polarisation_of_plasmon_and_onset": "along b", "lowest_plasmon_eV": 14.74, "interband_onset_eV": null, "reflectance_percent": {"450 nm": 52, "550 nm": 53, "633 nm": 54, "650 nm": 55}, "permittivity_at_633_nm": {"ε1": 0.57, "ε2": 21}, "interband_ε2": {"0.5 eV": 36, "0.75 eV": 24, "1 eV": 23, "1.25 eV": 32, "1.5 eV": 26, "2 eV": 21, "3 eV": 12, "5 eV": 8.6}, "colour_CIELAB": {"L*": 78, "a*": 0, "b*": 1, "C*": 1}, "sunlight_absorbed_by_an_opaque_piece_percent": 44, "daylight_through_a_10_nm_film_percent": 23, "width_of_hyperbolic_range_eV": 0.0, "absorption_of_a_small_sphere_in_water_um2_per_um3": {"400 to 700 nm": 16, "700 to 1350 nm": 4.9}, "mean_interband_ε2_from_800_to_2500_nm": 28}, "structure": {"cell": {"a": 6.873, "b": 4.043, "c": 10.32}, "sites": [["Y", "2a", 0, 0, 0], ["Y", "2b", 0.5, 0, 0.1213], ["Co", "2a", 0, 0, 0.2731], ["Cu", "2b", 0.5, 0, 0.8424], ["Al", "4c", 0.189, 0, 0.719], ["Al", "4c", 0.301, 0, 0.4]], "relaxed_in": "r²SCAN", "starting_structure": "a calculated one from the Open Quantum Materials Database"}, "ground_state": {"method": "r²SCAN", "program": "dft", "energy_above_hull_meV_per_atom": 14, "magnetic_order": "none"}, "notes_on_the_results": {"notes": ["The free electrons' plasma energy is 3.57 eV (2.5 along a, 4.6 along b and 3.3 along c). The plasmon is given for light polarised along b, where the crystal conducts best. That polarisation's ε₁ first rises through zero at 1.02 eV, but with an ε₂ of 25 that is too damped to count as a plasmon. The lowest zero that is sharp, or has little loss, is the plasmon at 14.74 eV.", "Up to 8 eV, the mean ε₂ of the transitions between bands has a local peak of 33 at 1.3 eV. For light polarised along b, the ε₂ of the transitions between bands is already over 1 at 0.3 eV, the lowest energy that is looked at, so no onset is given. A clear window, in which it stays under 1 just above the plasmon, is looked for only where the plasmon lies under 5 eV.", "At 633 nm, by axis, ε is 0.51 + 26i along a, −2.2 + 18i along b and 3.4 + 21i along c. Depending on the polarisation, it reflects 57% along a, 54% along b and 52% along c, a contrast of 5 points.", "The absorption of a small sphere of it in water has no strong, clear peak between 0.5 and 5 eV, but rises to 58 μm² per μm³ by 5 eV. The sphere's plasmon needs ε₁ near −3.5 and a small ε₂.", "From 2.95 eV to 4.26 eV, ε₁ is negative for one polarisation and positive for another, and that is the widest of several such stretches. But to count as hyperbolic it has to be larger in size than ε₂ in both, and no such range is 0.05 eV wide. Within that stretch it comes nearest at 3.48 eV, where ε is −2.0 + 11i along a, 1.8 + 10i along b and −1.6 + 10i along c."]}, "run_times": {"this_property": ["r²SCAN single point with independent-particle optics (8 atoms, 480 k-points, 240-point k-mesh for the optics, 94 bands, k·p interpolation between the k-points): 61 s on 4 vCPUs (AMD EPYC)."]}}